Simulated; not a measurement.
{"formula": "Li3N", "space_group": "P6/mmm", "property": "relaxed structure and ground state", "method": {"name": "vdW-DF-cx", "program": "VASP 6.6.1", "in_general": "The crystal is relaxed with density functional theory in VASP, a plane-wave PAW code, using vdW-DF-cx, a nonlocal van der Waals functional, with spin. DFT starts from a learned potential's guess (PET-MAD or PET-OMat) where that lies near the starting structure, and from the starting structure too where the guess goes far. A few collinear magnetic orders are tried wherever a moment survives, and the relaxation keeps the starting symmetry unless such an order lowers it. All this is at 0 K, for perfectly ordered crystals, without zero-point energy, spin–orbit coupling or a Hubbard U. VASP gives the energies, forces and stresses, and our own optimiser moves the atoms and the cell, with the stress corrected for the finite cutoff."}, "structure": {"cell": {"a": 3.645, "c": 3.882}, "sites": [["Li", "1a", 0, 0, 0], ["Li", "2d", "1/3", "2/3", 0.5], ["N", "1b", 0, 0, 0.5]], "relaxed_in": "vdW-DF-cx", "starting_structure": "a measured one from the Crystallography Open Database", "before_relaxation": {"space_group": "P6/mmm", "cell": {"a": 3.677, "c": 3.88}, "sites": [["Li", "1a", 0, 0, 0], ["Li", "2d", "1/3", "2/3", 0.5], ["N", "1b", 0, 0, 0.5]]}}, "values": {"volume_Å3_per_atom": 11.17, "density_g_per_cm3": 1.29, "formation_energy_eV_per_atom": -0.399, "band_gap_eV": 1.0, "least_direct_gap_eV": 1.2, "magnetic_order": "none"}, "measured": ["Measured at an unlisted temperature: a = 3.677 Å and c = 3.880 Å (Cabana et al., Inorganic Chemistry, 2004; COD 4311893). The relaxed volume is 1.7% smaller."], "notes_on_the_results": {"notes": ["Relaxed Li₃N: space group P6/mmm, 4 atoms in the primitive cell, 11.17 Å³ per atom, 1.29 g/cm³", "Neighbours: Li1 has 2 N at 1.94 Å (180° apart). Li2 has 3 Li at 2.10 Å and 3 N at 2.10 Å. N has 8 Li (2 at 1.94 and 6 at 2.10 Å) [NLi₈ hexagonal bipyramid].", "Formation energy: −0.399 eV per atom, from bcc Li (space group Im-3m) and N₂ molecules.", "Magnetism: no moments survive from a start with parallel spins.", "Band gap (vdW-DF-cx): 1.00 eV, indirect, from A to Γ. The least direct gap is 1.20 eV, at Γ."]}, "run_times": {"this_calculation": ["VASP, vdW-DF-cx single point, 2 runs (4 atoms): 13 s (5×5×5 k-mesh, spin-polarised, light settings) and 22 s (8×8×8 k-mesh) on 16 vCPUs (AMD EPYC).", "The learned potential PET-OMat, finite-difference Hessian to precondition DFT's relaxation (4 atoms): 10 s on 4 vCPUs (AMD EPYC).", "VASP, vdW-DF-cx relaxation (4 atoms, 5×5×5 k-mesh, 3 steps): 28 s on 16 vCPUs (AMD EPYC).", "VASP, vdW-DF-cx single point with band energies (4 atoms, 294 k-points, bands at 132 k-points): 23 s on 16 vCPUs (Intel Xeon).", "Together these used 24 vCPU-minutes."]}}